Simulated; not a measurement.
{"formula": "Mg3Pd2PtIn3", "space_group": "P-62m", "property": "relaxed structure and formation energy", "method": {"name": "r²SCAN", "program": "dft", "known_error": "On alloys and other crystals with few anions or none in our tests, it missed measured formation enthalpies by 0.05 eV per atom and volumes by 1.5% on average. Its competing phases and elements may have used any of our builds. Put on one zero, their energies agreed within 0.13 meV per atom in nine of ten, but about one magnetic run in fifty ended in another state."}, "notes": ["A learned potential took the relaxation's first steps, and DFT finished it. No distortion of lower symmetry was looked for, except any that an order of spins or orbitals brings, so the crystal may be unstable against one.", "The values with spin–orbit coupling rest on a further run, with no atom moved. All the others leave it out.", "The hull is built from a list of measured and predicted phases of these elements, in the same method. Most of those were relaxed by a learned potential and then loosely by DFT, which in a few left the potential's cell as it was.", "In our tests the cohesive energies of 22 transition metals missed by 0.4 eV per atom on average, and a compound carries its elements' errors in proportion.", "The states at the Fermi level are averaged over about 0.1 eV.", "Our list of phases has no other structure of this formula, so none was compared."], "structure": {"cell": {"a": 7.586, "c": 3.313}, "sites": [["Mg", "3f", 0.274, 0, 0], ["Pd", "2c", "1/3", "2/3", 0], ["Pt", "1b", 0, 0, 0.5], ["In", "3g", 0.6198, 0, 0.5]], "relaxed_in": "r²SCAN", "before_relaxation": {"source": "a calculated one from the Alexandria database", "space_group": "P-62m", "cell": {"a": 7.692, "c": 3.3}, "sites": [["Mg", "3f", 0.2752, 0, 0], ["Pd", "2c", "1/3", "2/3", 0], ["Pt", "1b", 0, 0, 0.5], ["In", "3g", 0.6219, 0, 0.5]]}}, "values": {"formation_energy_eV_per_atom": -0.582, "energy_above_hull_meV_per_atom": 41, "cohesive_energy_eV_per_atom": 3.49, "band_gap_eV": 0.0, "states_at_fermi_level_per_eV_per_atom": 0.31, "unenhanced_sommerfeld_coefficient_mJ_per_K2_per_mol_of_atoms": 0.74, "density_g_per_cm3": 8.3, "volume_Å3_per_atom": 18.35, "magnetic_order": "none", "formation_energy_with_spin_orbit_eV_per_atom": -0.574, "band_gap_with_spin_orbit_eV": 0.0, "states_at_fermi_level_with_spin_orbit_per_eV_per_atom": 0.31, "dimensions_of_bonding": 3, "is_polar": false, "nearest_neighbours_Å": {"Mg–Pt": 2.66, "Mg–Pd": 2.78, "Pt–In": 2.88}, "neighbours": {"Mg": "2 Pt at 2.66 Å, 2 Pd at 2.78 Å, 6 In (4 at 3.06 and 2 at 3.10 Å) and 2 Mg at 3.31 Å", "Pd": "3 Mg at 2.78 Å, 6 In at 2.89 Å and 2 Pd at 3.31 Å", "Pt": "6 Mg at 2.66 Å and 3 In at 2.88 Å", "In": "1 Pt at 2.88 Å, 4 Pd at 2.89 Å, 6 Mg (4 at 3.06 and 2 at 3.10 Å) and 2 In at 3.31 Å"}, "shortest_distances_of_other_pairs_Å": {"Pt–Pt": 3.31}, "lowest_mixture_of_other_formulas": [{"formula": "MgPd2In2", "space_group": "P-3m1", "share_of_atoms": 0.556, "formation_energy_eV_per_atom": -0.617, "structure_is_from": "Alexandria"}, {"formula": "Mg2PtIn", "space_group": "P3m1", "share_of_atoms": 0.444, "formation_energy_eV_per_atom": -0.631, "structure_is_from": "our own calculations"}], "energy_above_that_mixture_meV_per_atom": 41}, "notes_on_the_results": {"notes": ["The formation energy is relative to hcp Mg, fcc Pd (ferromagnetic in r²SCAN, unlike the real metal; the moments lower that metal by about 10 meV per Pd atom), fcc Pt and tetragonal In.", "No lower state came from starting with parallel spins."]}, "run_times": {"relaxation_and_ground_state": ["The learned potential PET-MAD, first guess at the structure, which DFT may not use (9 atoms): 13 s on 4 vCPUs (AMD EPYC).", "r²SCAN single point, 5 runs (9 atoms): from 11 s (275 k-points, light settings) to 21 s (735 k-points) on 4 vCPUs (AMD EPYC), summing to 84 s.", "r²SCAN relaxation (9 atoms, 275 k-points, 5 steps): 19 s on 4 vCPUs (AMD EPYC).", "r²SCAN relaxation (9 atoms, 735 k-points, 5 steps): 17 s on 16 vCPUs (AMD EPYC).", "r²SCAN single point with band energies (9 atoms, 324 k-points, bands at 144 k-points): 15 s on 16 vCPUs (Intel Xeon).", "r²SCAN single point with density of states (9 atoms, 144 k-points, 1,152-point k-mesh for the density of states): 24 s on 4 vCPUs (AMD EPYC).", "r²SCAN+SOC single point with density of states (9 atoms, 144 k-points, 1,152-point k-mesh for the density of states): 26 s on 16 vCPUs (AMD EPYC).", "Together these used 25 vCPU-minutes."]}}